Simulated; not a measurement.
{"formula": "CaV(AsO4)2", "space_group": "C2/m", "property": "effective masses", "method": {"name": "r²SCAN+U without spin–orbit coupling or phonons, as the bare bands' conductivity masses, averaged over each edge's carriers at 300 K", "program": "The DFT code and BoltzTraP2 26.3.1"}, "notes": ["A carrier's mass is the harmonic mean over directions.", "The distance to the next band is the least at one k-point, among the states within 0.1 eV of the edge.", "The masses are averaged over magnetic domains.", "The moments are held in their order, which a real crystal may have lost at 300 K. Another order, even of nearly the same energy, can halve or double a heavy mass.", "Values are capped at 50 mₑ. A heavier mass is only rough, and the interpolation's noise can make it far too light.", "These masses can depend strongly on the U, and with the same U two codes differed by a quarter in one of our tests. Real carriers in such a crystal may hop as small polarons, which are left out.", "The remaining notes are on the crystal's structure and ground state.", "r²SCAN+U can choose the wrong magnetic order, or give one to a crystal that really has none.", "A U can give moments to a compound with one d electron that really has none, as it does the metal SrVO₃, and VO₂, whose ions really pair."], "caution": "Some of these results are doubtful; see the notes after them.", "structure": {"cell": {"a": 7.975, "b": 5.482, "c": 7.028, "beta": 92.34}, "sites": [["Ca", "2a", 0, 0, 0], ["V", "2c", 0, 0, 0.5], ["As", "4i", 0.3671, 0, 0.7253], ["O", "4i", 0.2302, 0, 0.5328], ["O", "4i", 0.2872, 0, 0.9373], ["O", "8j", 0.0147, 0.2426, 0.2936]], "relaxed_in": "r²SCAN+U (U = 1 eV on V)", "starting_structure": "a calculated one from the Alexandria database"}, "values": {"electron_mass_mₑ": 7.1, "electron_masses_by_direction_mₑ": {"at 2° from a": 4.7, "along b": 6.3, "at 2° from the normal to the ab plane": 19}, "electron_density_of_states_mass_mₑ": 5.6, "effective_density_of_conduction_states_at_300_K_per_cm3": 3.3e+20, "distance_to_the_next_conduction_band_of_its_spin_eV": 0.2, "hole_mass_mₑ": 8.3, "hole_masses_by_direction_mₑ": {"along b": 3.4, "normal to the bc plane": 18, "along c": "over 50"}, "hole_density_of_states_mass_mₑ": 9.2, "effective_density_of_valence_states_at_300_K_per_cm3": 7e+20, "distance_to_the_next_valence_band_of_its_spin_eV": 0.4}, "ground_state": {"method": "r²SCAN+U", "program": "dft", "energy_above_hull_meV_per_atom": 42, "magnetic_order": "antiferromagnetic"}, "notes_on_the_results": {"notes": ["Holes: 3.42 mₑ along b, 17.9 normal to the bc plane and 87 along c, with a harmonic mean of 8.33. Their density-of-states mass, with all bands and valleys, is 9.19 mₑ. At the edge's own wavevector, the next band of its spin lies 0.75 eV lower. Among the states within 0.1 eV of the edge, that vertical distance falls to about 0.40 eV.", "The gap of these bands, 1.55 eV, is well under HSE06's, 3.16, but HSE06 can overstate the gaps of such compounds, so either may be the nearer.", "The magnetic cell is twice as large as the crystal's primitive cell. That folds the bands, so the next band can be the same one, brought from another wavevector."], "on_the_method": {"known_error": "We have no test on magnets or on bands as narrow as its electrons' and holes', whose masses depend strongly on the functional and the U, and whose real carriers often hop as small polarons."}}, "run_times": {"this_property": ["r²SCAN+U single point with band energies, 4 runs (24 atoms, 150 k-points, spin-polarised): from 53 s (bands at 101 k-points) to 1.9 min (bands at 295 k-points) on 16 vCPUs, summing to 6.0 min.", "BoltzTraP2, band interpolation and Boltzmann transport (24 atoms, 8 bands, 356 irreducible k-points): 5 s on 4 vCPUs (AMD EPYC).", "Together these used 97 vCPU-minutes."]}}